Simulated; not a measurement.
{"formula": "SrHgO2", "space_group": "R-3m", "property": "Pockels effect", "method": {"name": "the symmetry of the structure as r²SCAN relaxed it, within 0.03 Å", "program": "dft", "known_error": "It is exact for that structure, but the relaxation can lose a weak distortion, and can't find one that the starting structure's symmetry forbids."}, "notes": ["The values leave out spin–orbit coupling.", "The remaining notes are on the crystal's structure and ground state.", "A measured crystal that otherwise matches it is reported with a distortion to a lower symmetry, which the calculated one lacks.", "The gap in r²SCAN is typically 20 to 30% too narrow, by our tests."], "values": {"largest_r_pm_per_V": 0.0, "largest_n3r_pm_per_V": 0.0, "largest_n3r_over_the_permittivity_along_the_field_pm_per_V": 0.0}, "structure": {"cell": {"a": 3.834, "c": 19.059}, "sites": [["Sr", "3a", 0, 0, 0], ["Hg", "3b", 0, 0, 0.5], ["O", "6c", 0, 0, 0.3969]], "relaxed_in": "r²SCAN", "starting_structure": "a measured one from the Crystallography Open Database"}, "ground_state": {"method": "r²SCAN", "program": "dft", "energy_above_hull_meV_per_atom": 0, "magnetic_order": "none"}, "notes_on_the_results": {"notes": ["It is zero, since the crystal has an inversion centre.", "The remaining notes are on the crystal's structure and ground state.", "The crystal's relaxation began in space group P3_221 with 12 atoms in the primitive cell, and ended within 0.03 Å of the higher symmetry of space group R-3m."]}}